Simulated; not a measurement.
{"formula": "Rb2ReBr2Cl4", "space_group": "I4/mmm", "property": "a calculation that gave no result", "of": {"calculation": "magnetocrystalline anisotropy", "settings": {"functional": "r2SCAN", "self-consistent": false}}, "method": {"name": "magnetocrystalline anisotropy, for the crystal as relaxed in r²SCAN+rVV10", "program": "dft"}, "notes": ["The remaining notes are on the crystal's structure and ground state.", "Without a U, the gap in r²SCAN+rVV10 of a compound with moments on an open d shell can be several times too narrow.", "With spin–orbit coupling a gap in r²SCAN+rVV10 is usually too narrow, so it needn't be nearer the real one than the gap without.", "The magnetic orders were compared without spin–orbit coupling, which is strong on Re, and can change which is lowest.", "r²SCAN+rVV10 can choose the wrong magnetic order, or give one to a crystal that really has none."], "structure": {"cell": {"a": 7.136, "c": 10.05}, "sites": [["Rb", "4d", 0, 0.5, 0.25], ["Re", "2a", 0, 0, 0], ["Br", "4e", 0, 0, 0.2505], ["Cl", "8h", 0.2342, 0.2342, 0]], "relaxed_in": "r²SCAN+rVV10", "starting_structure": "a calculated one from the Alexandria database"}, "ground_state": {"method": "r²SCAN+rVV10", "program": "dft", "energy_above_hull_meV_per_atom": 4, "magnetic_order": "antiferromagnetic"}, "notes_on_the_results": {"notes": ["The anisotropy is not settled, since the spins' response to spin–orbit coupling could not be solved in second variation. Self-consistent runs, which don't need that response, weren't made."]}, "run_times": {"this_calculation": ["r²SCAN single point with force-theorem magnetic anisotropy, stopped by an error (18 atoms, 32 k-points, spin-polarised): 57 s on 16 vCPUs (Intel Xeon).", "r²SCAN single point (18 atoms, 32 k-points, spin-polarised): 67 s on 4 vCPUs (Intel Xeon).", "pymatgen, Ewald sums of magnetic dipoles: 2 s on 4 vCPUs (AMD EPYC).", "Together these used 20 vCPU-minutes."]}}